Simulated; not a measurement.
{"formula": "IrSbP", "space_group": "P2_1/c", "property": "elastic stiffness", "method": {"name": "r²SCAN, from the stresses under strains of about 1% with the atoms relaxed, at 0 K", "program": "dft", "known_error": "In our tests of r²SCAN on semiconductors and insulators without moments, the bulk modulus was typically 6% from the measured one (167 crystals), and the shear modulus 4%, mostly too high (57)."}, "notes": ["The constants are the independent ones, in Voigt's notation, with x along a and y in the plane of a and b.", "The first three moduli are a polycrystal's, as Hill's means of Reuss's and Voigt's bounds, and they give the sound speeds and the Debye temperature. The hydrostatic bulk modulus is a single crystal's, in the limit of zero pressure. The minimum conductivity is Cahill's estimate of what vibrations alone would carry in the same solid fully disordered, at high temperature, and isn't the crystal's.", "An elastically stable crystal can still have unstable vibrations.", "The values leave out spin–orbit coupling."], "caution": "The crystal's structure or ground state is in some doubt; see the notes after the results.", "values": {"bulk_modulus_GPa": 165, "shear_modulus_GPa": 110, "young_modulus_GPa": 270, "poisson_ratio": 0.23, "elastically_stable": true, "elastic_constants_GPa": {"C11": 305, "C12": 82.8, "C13": 86.5, "C22": 379, "C23": 74.3, "C33": 321, "C44": 100, "C55": 93.5, "C66": 122, "C15": 17.5, "C25": -21.8, "C35": -22.1, "C46": -29.6}, "density_g_per_cm3": 10.2, "hydrostatic_bulk_modulus_GPa": 164, "bulk_modulus_bounds_GPa": [164, 166], "shear_modulus_bounds_GPa": [106, 114], "universal_anisotropy_index": 0.4, "bulk_over_shear_modulus": 1.5, "young_moduli_along_x_y_z_GPa": [263, 342, 284], "linear_compressibilities_along_x_y_z_per_TPa": [2.15, 1.78, 2.16], "longitudinal_sound_speed_km_per_s": 5.52, "transverse_sound_speed_km_per_s": 3.27, "mean_sound_speed_km_per_s": 3.63, "debye_temperature_K": 407, "minimum_lattice_thermal_conductivity_W_per_m_K": 0.95}, "structure": {"cell": {"a": 6.246, "b": 6.19, "c": 6.265, "beta": 112.44}, "sites": [["Ir", "4e", 0.2058, 0.0168, 0.2018], ["Sb", "4e", 0.3434, 0.623, 0.1372], ["P", "4e", 0.1487, 0.136, 0.8254]], "relaxed_in": "r²SCAN", "starting_structure": "a calculated one from the Alexandria database"}, "ground_state": {"method": "r²SCAN", "program": "dft", "energy_above_hull_meV_per_atom": 0, "magnetic_order": "none"}, "notes_on_the_results": {"notes": ["The remaining notes are on the crystal's structure and ground state.", "Without spin–orbit coupling, a narrow gap in r²SCAN of a compound of Sb, Te, Hg or Tl can be too wide as well as too narrow."]}, "run_times": {"this_property": ["r²SCAN relaxation in a fixed cell for the elastic constants, 8 runs (12 atoms, 96 k-points): from 14 s to 42 s (both of those: 5 steps) on 16 vCPUs (AMD EPYC), summing to 2.8 min."]}}